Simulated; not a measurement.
{"formula": "CaIrAlSi2", "space_group": "I-4m2", "property": "Bader charges", "method": {"name": "r²SCAN, with Bader's analysis of the density", "program": "our DFT code", "known_error": "In our tests on over 100 crystals, our DFT code's and VASP's mean charges of an element differed by 0.01 e in the median, and by about 0.3 e at most, in perchlorates, where our DFT code's match a calculation with all the electrons."}, "notes": ["A Bader charge is not an oxidation state: in a salt it's usually smaller, and in an alloy it also counts how the atoms share the space.", "Our own script averages the atoms' charges, and gives any maximum of the density on a bond between two like atoms of a non-metal or metalloid to those atoms.", "Electrons between the atoms, as in an electride, count as an atom's unless the density has a maximum there.", "The values leave out spin–orbit coupling."], "structure": {"cell": {"a": 3.977, "c": 10.646}, "sites": [["Ca", "2a", 0, 0, 0], ["Ir", "2c", 0, 0.5, 0.25], ["Al", "2d", 0, 0.5, 0.75], ["Si", "4e", 0, 0, 0.3871]], "relaxed_in": "r²SCAN", "starting_structure": "a calculated one from the Alexandria database"}, "values": {"mean_charges_e": {"Ca": 1.36, "Ir": -1.89, "Al": 2.06, "Si": -0.76}, "mean_basin_volumes_Å3": {"Ca": 12.7, "Ir": 25.5, "Al": 5.9, "Si": 20.1}}, "ground_state": {"method": "r²SCAN", "program": "our DFT code", "energy_above_hull_meV_per_atom": 30, "magnetic_order": "none"}, "run_times": {"this_property": ["Our DFT code, r²SCAN single point with Bader charges (5 atoms, 1,125 k-points): 14 s on 4 vCPUs (AMD EPYC)."]}}